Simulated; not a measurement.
{"formula": "PtF4", "space_group": "Fdd2", "property": "point defect", "of": {"defect": "Tm on Pt's site"}, "method": {"name": "HSE06 supercell at one k-point, with the atoms held where r²SCAN left them after a search in PBEsol, and corrected for its size, with the 4f electrons of Tm held in the core, as many as Tm³⁺ has", "program": "VASP 6.6.1, with our DFT code for the band gap and the permittivities, and pydefect 0.10.1 for the correction", "known_error": "This sort of defect wasn't checked systematically, but donors' levels deeper than 0.1 eV were 0.3 eV from measured ones on average, and anion vacancies' 0.5 eV; any level at which the 4f shell of Tm gains or loses an electron is missing, and so is any charge that needs one; it binds localised holes less deeply than our study in r²SCAN, by up to 2 eV in the widest gaps."}, "notes": ["Charges from +1 to −1 were calculated, in a supercell of 60 atoms whose images lie 9.6 Å apart. There, at one mean-value k-point, away from Γ, VASP relaxed eight defect structures with PBEsol, and then, with r²SCAN, the best at each charge that the defect held. A relaxation stops, often at its first step in the second functional, once it is predicted to gain under 4 meV more in the first or 8 meV in the second, and that gain is counted. One that runs out of steps may have up to 50 meV left. The size correction (after Kumagai and Oba) uses a static permittivity of 3.4 to 5.0 by axis.", "The 4f electrons of Tm are held in the core, so any band edge, level or trapping that they would bring is left out.", "Only the nearest neighbours are listed, so longer bonds may be left out.", "In such a compound of Pt, HSE06's gap may be too wide as well as too narrow, and the levels' depths err with it.", "The remaining notes are on the crystal's structure and ground state.", "In our tests on compounds of Rh, Ir, Pd, Pt or Au with oxygen or a halogen, the gap in r²SCAN was typically 30 to 50% narrower than HSE06's, which may itself be too wide.", "With spin–orbit coupling a gap in r²SCAN is usually too narrow, so it needn't be nearer the real one than the gap without."], "caution": "Some of these results are doubtful; see the notes after them.", "structure": {"cell": {"a": 9.289, "b": 9.564, "c": 5.739}, "sites": [["Pt", "8a", 0, 0, 0], ["F", "16b", 0.1181, 0.0858, 0.7768], ["F", "16b", 0.1199, 0.0878, 0.2601]], "relaxed_in": "r²SCAN", "starting_structure": "a measured one from the Crystallography Open Database"}, "values": {"host_band_gap_eV": 3.43, "stable_charges": [0, -1], "further_charges_may_be_stable": true, "transition_levels": [{"charges": "0/-1", "above_valence_band_eV": 0.72, "below_conduction_band_eV": 2.71}]}, "ground_state": {"method": "r²SCAN", "program": "our DFT code", "energy_above_hull_meV_per_atom": 0, "magnetic_order": "none"}, "notes_on_the_results": {"notes": ["VASP then ran HSE06 on two of the defect's structures and on the perfect cell, with the atoms held. Those are the states that were stable in r²SCAN or might become so, and the hybrid hasn't tested any other charge. The valence-band top is the perfect cell's highest level, moved by r²SCAN's step from its k-point to the true top, and the gap of 3.4 eV is HSE06's by our DFT code. These values leave out spin–orbit coupling, which narrows the ground state's gap by 0.13 eV.", "As the Fermi level rises through the gap, the defect's charge goes from 0 to −1. (0/−1) lies 0.72 eV above the valence-band top and 2.71 eV below the conduction-band bottom. No positive state was found to be stable in the gap (but no starting structure put a second hole into the first one's distortion).", "Counting from the valence-band top, the study from r²SCAN's energies, in the same gap, has (0/−1) at 1.44 eV. That study's energy at a charge of 0 isn't plain r²SCAN's, whose self-interaction tends to spread a carrier. The trapped hole's energy is taken from its orbital, as calculated in the same structure without that carrier.", "At a charge of −1, it has 6 F at 1.98 to 2.32 Å, where Pt had 6 F at 1.88 to 2.04 Å, and lies 0.4 Å off the site. At a charge of 0, with one unpaired electron and 62% of the atoms' spin on one F, it has 6 F at 1.95 to 2.25 Å, where Pt had 6 F at 1.88 to 2.04 Å, and lies 0.3 Å off the site.", "At a charge of 0, HSE06 leaves a force of 0.8 eV/Å, net of any in the perfect cell, on an atom, so that state might gain up to some tenths of an eV by relaxing. With self-interaction taken out, the study in r²SCAN traps a hole 1.44 eV from the valence-band top, at a charge of 0. Methods can differ by half an eV or more on such a carrier, even on one structure."]}, "run_times": {"this_property": ["Our DFT code, r²SCAN single point (10 atoms, 72 k-points): 7 s on 4 vCPUs (AMD EPYC).", "Our DFT code, HSE06 single point with band energies (10 atoms, 105 k-points, bands at 3 k-points): 53 s on 16 vCPUs (AMD EPYC).", "Our DFT code, r²SCAN single point with band energies (10 atoms, 189 k-points, bands at 4 k-points): 26 s on 4 vCPUs (Intel Xeon).", "Our DFT code, r²SCAN DFPT Γ-point phonons, permittivity and Born charges with their ground state (10 atoms, 5×5×5 k-mesh, further k-points of its own for the field's response): 24 s on 16 vCPUs (AMD EPYC).", "pydefect, finite-size charge corrections, 17 runs: 2 to 4 s each on 4 vCPUs (AMD EPYC), summing to 54 s.", "Its runs, timed or not, include those on the perfect crystal, and the semilocal search for the defect's structures."]}}